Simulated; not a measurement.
{"formula": "CoAl2O4", "space_group": "P3m1", "property": "Bader charges", "method": {"name": "r²SCAN+U (U = 2.3 eV on Co), with Bader's analysis of the density", "program": "our DFT code", "known_error": "In our tests on over 100 crystals, our DFT code's and VASP's mean charges of an element differed by 0.01 e in the median, and by about 0.3 e at most, in perchlorates, where our DFT code's match a calculation with all the electrons."}, "notes": ["Sites are numbered by element in the order of the structure's list, and are given only where an element's atoms differ by 0.05 e or more.", "A Bader charge is not an oxidation state: in a salt it's usually smaller, and in an alloy it also counts how the atoms share the space.", "Our own script averages the atoms' charges, and gives any maximum of the density on a bond between two like atoms of a non-metal or metalloid to those atoms.", "The remaining notes are on the crystal's structure and ground state.", "In our tests on oxides, the gap in r²SCAN with a U missed measured ones by 0.5 eV on average, and was about as often too wide as too narrow.", "r²SCAN+U can choose the wrong magnetic order, or give one to a crystal that really has none."], "values": {"mean_charges_e": {"Co": 1.36, "Al": 2.58, "O": -1.63}, "charges_of_unlike_sites_e": {"O1": -1.62, "O2": -1.64, "O3": -1.64, "O4": -1.65, "O5": -1.63, "O6": -1.73, "O7": -1.55, "O8": -1.63, "O9": -1.63, "O10": -1.64, "O11": -1.63, "O12": -1.67}, "mean_basin_volumes_Å3": {"Co": 10.3, "Al": 3.2, "O": 12.5}}, "structure": {"cell": {"a": 5.727, "c": 14.065}, "sites": [["Co", "1a", 0, 0, 0], ["Co", "1a", 0, 0, 0.2493], ["Co", "1a", 0, 0, 0.6234], ["Co", "1b", "1/3", "2/3", 0.3374], ["Co", "1b", "1/3", "2/3", 0.5817], ["Co", "1c", "2/3", "1/3", 0.9187], ["Al", "1b", "1/3", "2/3", 0.961], ["Al", "1c", "2/3", "1/3", 0.2927], ["Al", "1c", "2/3", "1/3", 0.6701], ["Al", "3d", 0.1684, 0.8316, 0.7937], ["Al", "3d", 0.5001, 0.4999, 0.1268], ["Al", "3d", 0.8353, 0.1647, 0.4577], ["O", "1a", 0, 0, 0.387], ["O", "1a", 0, 0, 0.8575], ["O", "1b", "1/3", "2/3", 0.1958], ["O", "1b", "1/3", "2/3", 0.7239], ["O", "1c", "2/3", "1/3", 0.0575], ["O", "1c", "2/3", "1/3", 0.5406], ["O", "3d", 0.154, 0.846, 0.5283], ["O", "3d", 0.1857, 0.8143, 0.0481], ["O", "3d", 0.4795, 0.5205, 0.8731], ["O", "3d", 0.522, 0.478, 0.381], ["O", "3d", 0.8135, 0.1865, 0.2042], ["O", "3d", 0.8352, 0.1648, 0.7192]], "relaxed_in": "r²SCAN+U (U = 2.3 eV on Co)", "starting_structure": "a calculated one from the Materials Project"}, "ground_state": {"method": "r²SCAN+U", "program": "our DFT code", "energy_above_hull_meV_per_atom": 14, "magnetic_order": "ferrimagnetic"}, "notes_on_the_results": {"notes": ["The remaining notes are on the crystal's structure and ground state.", "The crystal lies 14 meV per atom above another structure of this formula, one from the Materials Project in space group Fd-3m."]}, "run_times": {"this_property": ["Our DFT code, r²SCAN+U single point with Bader charges (42 atoms, 120 k-points, spin-polarised): 2.4 min on 16 vCPUs (AMD EPYC)."]}}